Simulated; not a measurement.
{"formula": "C2H9N2O5PTi", "space_group": "P2_1/c", "property": "relaxed structure and formation energy", "method": {"name": "r²SCAN+U+rVV10 (U = 1.4 eV on Ti)", "program": "dft", "known_error": "On molecular and organic crystals with hydrogen in our tests, none with a Hubbard U, it put 14 formation energies 0.1 eV per atom below their measured enthalpies, and made volumes 5% too small, on average. Its competing phases and elements may have used any of our builds. Put on one zero, their energies agreed within 0.13 meV per atom in nine of ten, but about one magnetic run in fifty ended in another state."}, "notes": ["The hull is built from a list of measured and predicted phases of these elements, in the same method. Most of those were relaxed by a learned potential and then loosely by DFT, which in a few left the potential's cell as it was.", "The energies of the metals with a U, and of O₂, F₂ and Cl₂, each have a shift that is fitted to measured formation enthalpies.", "The formation energy leaves out zero-point energy, which matters with so much hydrogen, and in our tests those of compounds rich in N–H bonds lay 0.06 to 0.19 eV per atom below their measured enthalpies.", "The groups are judged by their atoms' distances, and leave out bonds to metals.", "A label such as N1 counts that element's sites, in the structure's order.", "Our list of phases has no other structure of this formula, so none was compared.", "In our tests on oxides, the gap in r²SCAN with a U missed measured ones by 0.5 eV on average, and was about as often too wide as too narrow."], "structure": {"cell": {"a": 9.211, "b": 7.218, "c": 9.914, "beta": 100.44}, "sites": [["N", "4e", 0.0058, 0.2158, 0.1212], ["N", "4e", 0.3507, 0.5959, 0.0733], ["H", "4e", 0.0382, 0.5824, 0.3706], ["H", "4e", 0.0699, 0.2549, 0.2144], ["H", "4e", 0.0687, 0.2074, 0.0453], ["H", "4e", 0.0732, 0.5098, 0.9028], ["H", "4e", 0.1482, 0.6325, 0.1358], ["H", "4e", 0.1901, 0.6671, 0.8381], ["H", "4e", 0.2232, 0.6667, 0.5748], ["H", "4e", 0.3387, 0.044, 0.5621], ["H", "4e", 0.3998, 0.6369, -0.0065], ["Ti", "4e", 0.4891, 0.137, 0.2323], ["C", "4e", 0.118, 0.6503, 0.9133], ["C", "4e", 0.2059, 0.6852, 0.0565], ["P", "4e", 0.289, 0.1319, 0.9135], ["O", "4e", 0.1201, 0.1251, 0.8731], ["O", "4e", 0.328, 0.1511, 0.0708], ["O", "4e", 0.3442, 0.1943, 0.3489], ["O", "4e", 0.3582, 0.5463, 0.3686], ["O", "4e", 0.4501, 0.6324, 0.7709]], "relaxed_in": "r²SCAN+U+rVV10 (U = 1.4 eV on Ti)", "before_relaxation": {"source": "a measured one from the Crystallography Open Database", "space_group": "P2_1/c", "cell": {"a": 9.246, "b": 7.346, "c": 9.929, "beta": 100.7}, "sites": [["N", "4e", 0.0073, 0.2097, 0.124], ["N", "4e", 0.3502, 0.6025, 0.0738], ["H", "4e", 0.0287, 0.5971, 0.38], ["H", "4e", 0.0555, 0.2324, 0.2086], ["H", "4e", 0.0687, 0.2206, 0.0652], ["H", "4e", 0.0772, 0.5341, 0.9069], ["H", "4e", 0.15, 0.6377, 0.1213], ["H", "4e", 0.1821, 0.6669, 0.8471], ["H", "4e", 0.2151, 0.6827, 0.5713], ["H", "4e", 0.3368, 0.0183, 0.563], ["H", "4e", 0.3939, 0.6412, 0.0053], ["Ti", "4e", 0.4933, 0.146, 0.2321], ["C", "4e", 0.1169, 0.6566, 0.9129], ["C", "4e", 0.2039, 0.6875, 0.0548], ["P", "4e", 0.2918, 0.132, 0.9128], ["O", "4e", 0.1245, 0.1293, 0.8752], ["O", "4e", 0.3351, 0.145, 0.0698], ["O", "4e", 0.3487, 0.1977, 0.3498], ["O", "4e", 0.3552, 0.5421, 0.3635], ["O", "4e", 0.4483, 0.6353, 0.7757]]}}, "values": {"formation_energy_eV_per_atom": -1.19, "energy_above_hull_meV_per_atom": 38, "band_gap_eV": 3.88, "gap_is_direct": true, "least_direct_gap_eV": 3.88, "density_g_per_cm3": 2.25, "volume_Å3_per_atom": 8.1, "magnetic_order": "none", "covalent_groups_of_non_metals_per_formula_unit": {"C2H9N2": 1, "PO4": 1}, "dimensions_of_bonding": 2, "is_polar": false, "nearest_neighbours_Å": {"N–H": 1.02, "H–C": 1.09, "P–O": 1.53, "Ti–O": 1.76}, "neighbours": {"N1": "3 H (1 at 1.03, 1 at 1.04 and 1 at 1.05 Å) and 1 C at 1.49 Å", "N2": "2 H at 1.02 Å (105° apart), 1 C at 1.46 Å and 1 Ti at 2.22 Å (C–N–Ti 119°)", "H1": "1 N at 1.05 Å, facing 1 O at 1.68 Å (N–H···O 174°)", "H2 and H3": "1 N at 1.03 to 1.04 Å, facing 1 O at 1.78 to 1.95 Å (N–H···O 156 to 158°)", "H4, H5, H6 and H7": "1 C at 1.09 Å", "H8": "1 N at 1.02 Å, facing 1 O at 2.21 Å (N–H···O 171°)", "H9": "1 N at 1.02 Å, facing 1 O at 2.34 Å (N–H···O 157°)", "Ti": "5 O at 1.76 to 2.03 Å and 1 N at 2.22 Å [TiO₅N octahedron, uneven bonds, angles 80 to 98°]", "C1 and C2": "2 H at 1.09 Å (107 to 108° apart), 1 N at 1.46 to 1.49 Å and 1 C at 1.52 Å (N–C–C 111°)", "P": "4 O (1 at 1.53 and 3 at 1.54 Å)", "O1": "1 P at 1.53 Å", "O2, O3 and O4": "1 P at 1.54 Å and 1 Ti at 1.96 to 1.98 Å (P–O–Ti 137 to 145°)", "O5": "2 Ti at 1.76 and 2.03 Å (147° apart)"}, "shortest_distances_of_other_pairs_Å": {"Ti–Ti": 3.63}, "lowest_mixture_of_other_formulas": [{"formula": "(NH4)4P2O7", "space_group": "C2/c", "share_of_atoms": 0.483, "formation_energy_eV_per_atom": -1.1, "structure_is_from": "the Materials Project"}, {"formula": "NH4PO2N2H4", "space_group": "P2_1/c", "share_of_atoms": 0.156, "formation_energy_eV_per_atom": -0.836, "structure_is_from": "the Materials Project"}, {"formula": "TiO2", "space_group": "Pbcn", "share_of_atoms": 0.133, "formation_energy_eV_per_atom": -3.308, "structure_is_from": "the Materials Project"}, {"formula": "CH4", "space_group": "I-43m", "share_of_atoms": 0.118, "formation_energy_eV_per_atom": -0.258, "structure_is_from": "the Materials Project"}, {"formula": "C", "share_of_atoms": 0.076}, {"formula": "TiPO4", "space_group": "Cmcm", "share_of_atoms": 0.033, "formation_energy_eV_per_atom": -2.872, "structure_is_from": "the Materials Project"}], "energy_above_that_mixture_meV_per_atom": 38}, "measured": ["Measured at an unlisted temperature: a = 9.246 Å, b = 7.346 Å, c = 9.929 Å and β = 100.70° (Zhao et al., Journal of Materials Chemistry, 2000; COD 7203860). The relaxed volume is 2.2% smaller. In the measured cell, the relaxed fractional coordinates put every atom but H within 0.09 Å of its measured place, and every H within 0.22 Å. A measured place of H is often rough, above all where it was found with X-rays, which hardly see H and put it too near the atom that it is bonded to.", "Measured: volume 8.28 Å³/atom (293 K, diffraction)."], "notes_on_the_results": {"notes": ["DFT reaches this structure both by itself and after a learned potential has taken the relaxation's first steps. No distortion of lower symmetry was looked for, except any that an order of spins or orbitals brings, so the crystal may be unstable against one.", "Through its 1 N and 5 O, Ti shares corners with 2 Ti (Ti–O–Ti 147°) and 3 P. Through its 4 O, P shares corners with 3 Ti. That count leaves out C.", "The strongest bonds, judged by their lengths, form layers, and the shortest contact between those is H–O at 1.78 Å. Between atoms other than H it is N–O at 2.78 Å.", "The formation energy is relative to N₂ molecules, H₂ molecules, Ti's fitted energy, graphite, black P (measured enthalpies usually start from red P or else from white P, which lies higher) and O₂'s fitted energy.", "The TiO₂ in the mixture lies 5 meV per atom below its usual form, which is in space group P4_2/mnm (COD 9001681).", "The relaxed crystal is itself among the listed phases, and the Materials Project or the COD lists a sample in its space group.", "No moments survive from a start with parallel spins.", "Occupations of the d shells' natural orbitals, out of 1 for each spin, with U = 1.4 eV on Ti: Ti, 0.31, 0.25, 0.20, 0.19, 0.12 in both spins.", "The band gap is direct, at the zone-boundary point k = (0.5, 0, 0). Here k is in the reciprocal axes of the conventional cell."]}, "run_times": {"relaxation_and_ground_state": ["The learned potential PET-MAD, first guess at the structure, which DFT may not use (80 atoms): 32 s on 4 vCPUs (AMD EPYC).", "r²SCAN+U+rVV10 single point, 2 runs (80 atoms, 18 k-points, spin-polarised): 17 to 18 s each on 16 vCPUs (Intel Xeon).", "r²SCAN+U+rVV10 relaxation, 4 runs (80 atoms): from 11 s (12 k-points, 5 steps) to 36 s (18 k-points, 11 steps) on 16 vCPUs, summing to 93 s.", "r²SCAN+U+rVV10 single point with band energies, 3 runs (80 atoms, 60 k-points): from 24 s (bands at 28 k-points) to 46 s (bands at 70 k-points) on 16 vCPUs (Intel Xeon), summing to 99 s.", "Together these used 63 vCPU-minutes."]}}